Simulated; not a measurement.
{"formula": "Rb2Li3Cl5", "space_group": "Immm", "property": "effective masses", "method": {"name": "r²SCAN without spin–orbit coupling or phonons, as the bare bands' conductivity masses, averaged over each edge's carriers at 300 K", "program": "The DFT code and BoltzTraP2 26.3.1", "known_error": "We have no test on bands as narrow as its holes', whose masses depend strongly on the functional, and whose real carriers often hop as small polarons, while in our tests the electrons' masses of 12 semiconductors were 8% off HSE06's."}, "notes": ["A carrier's mass is the harmonic mean over directions.", "The distance to the next band is the least at one k-point, among the states within 0.1 eV of the edge.", "Values are capped at 50 mₑ. A heavier mass is only rough, and the interpolation's noise can make it far too light.", "Coordinates of k are in the reciprocal axes of the conventional cell.", "The remaining notes are on the crystal's structure and ground state.", "The gap of a halide in r²SCAN is typically 25 to 35% too narrow, by our tests."], "structure": {"cell": {"a": 4.311, "b": 5.152, "c": 22.344}, "sites": [["Rb", "4i", 0, 0, 0.3863], ["Li", "2a", 0, 0, 0], ["Li", "4i", 0, 0, 0.2166], ["Cl", "2d", 0.5, 0, 0.5], ["Cl", "4i", 0, 0, 0.1095], ["Cl", "4j", 0.5, 0, 0.2681]], "relaxed_in": "r²SCAN", "starting_structure": "a calculated one from the Open Quantum Materials Database"}, "values": {"electron_mass_mₑ": 0.63, "electron_masses_by_direction_mₑ": {"along a": 0.49, "along b": 0.6, "along c": 0.91}, "electron_density_of_states_mass_mₑ": 0.62, "effective_density_of_conduction_states_at_300_K_per_cm3": 1.2e+19, "conduction_bottom_at": "Γ", "distance_to_the_next_conduction_band_eV": 1.38, "hole_mass_mₑ": 6.6, "hole_masses_by_direction_mₑ": {"along b": 2.4, "along c": "over 50", "along a": "over 50"}, "hole_density_of_states_mass_mₑ": 11, "effective_density_of_valence_states_at_300_K_per_cm3": 9.6e+20, "valence_top_at": "near k = (0.33, 0.47, 0)", "distance_to_the_next_valence_band_eV": 0.11}, "ground_state": {"method": "r²SCAN", "program": "dft", "energy_above_hull_meV_per_atom": 40, "magnetic_order": "none"}, "notes_on_the_results": {"notes": ["Holes, whose edge lies at a point near k = (0.33, 0.47, 0): 2.41 mₑ along b, 54 along c and 56 along a, with a harmonic mean of 6.64. Their density-of-states mass, with all bands and valleys, is 11.4 mₑ. At the edge's own wavevector, the next band lies 0.19 eV lower. Among the states within 0.1 eV of the edge, that vertical distance falls to about 0.11 eV."]}, "run_times": {"this_property": ["r²SCAN single point with band energies, 2 runs (10 atoms, 48 k-points): 7 s (bands at 1 k-point) and 11 s (bands at 49 k-points) on 4 vCPUs (Intel Xeon).", "r²SCAN single point with band energies, 4 runs (10 atoms, 48 k-points): from 11 s (bands at 246 k-points) to 20 s (bands at 320 k-points) on 16 vCPUs (Intel Xeon), summing to 53 s.", "BoltzTraP2, band interpolation and Boltzmann transport (10 atoms, 5 bands, 519 irreducible k-points): 5 s on 4 vCPUs (AMD EPYC).", "Together these used 16 vCPU-minutes."]}}